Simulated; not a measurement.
{"formula": "MgZnSeS", "space_group": "R3m", "property": "surface energy and band edges", "of": {"face": "(1 0 -1 4)", "terminations": ["Zn, with SeS at 1.38 Å beneath it as cut", "Mg, with SeS at 1.37 Å beneath it as cut"]}, "method": {"name": "r²SCAN on a slab, with HSE06 for the band edges that are marked so", "program": "dft", "known_error": "In our tests on ten faces, ionisation energies were on average 0.4 eV off in HSE06 and 0.8 in r²SCAN, and up to 1.1 and 1.7 too low (MgO), and seven faces' affinities 0.3 and 0.4 eV off on average, and up to 0.9 and 1.2; the surface energy is untested."}, "notes": ["The band edges are the crystal's own, and leave out the face's states in the gap, which either side may hold.", "The cut breaks 6.2 Zn–Se (2.46 Å), 3.1 Mg–S (2.44 Å) and 3.1 Mg–Se (2.58 Å) bonds per nm², for the two new faces together.", "The slab's two sides differ, so its energy and stress are their means, and any pair of numbers is in the order of the terminations.", "The slab is bare and stoichiometric. A learned potential (PET-OMat) chose its cut and starting positions, from which r²SCAN relaxed it, with its middle held. A reconstruction may have been missed.", "The remaining notes are on the crystal's structure and ground state.", "The gap in r²SCAN is typically 20 to 30% too narrow, by our tests."], "caution": "Some of these results are doubtful; see the notes after them.", "values": {"mean_surface_energy_J_per_m2": 0.7, "ionisation_energy_eV": [6.04, 5.65], "electron_affinity_eV": [3.51, 3.12], "ionisation_energy_hse06_eV": [6.37, 6.03], "electron_affinity_hse06_eV": [3.35, 3.0], "filled_surface_states_above_valence_top_eV": 0.34, "mean_tensile_surface_stress_averaged_over_directions_N_per_m": 0.4, "outer_atoms_move_out_from_slab_middle_A": [{"Zn": -1.26}, {"Mg": -1.09}]}, "structure": {"cell": {"a": 4.011, "c": 19.619}, "sites": [["Mg", "3a", 0, 0, 0], ["Zn", "3a", 0, 0, 0.4923], ["Se", "3a", 0, 0, 0.8683], ["S", "3a", 0, 0, 0.3731]], "relaxed_in": "r²SCAN", "starting_structure": "a calculated one from the Alexandria database", "slab": {"atoms": 32, "thickness_A": 22.7, "surface_cell": {"a": 4.01, "b": 8.01, "gamma": 90.0}}}, "ground_state": {"method": "r²SCAN", "program": "dft", "energy_above_hull_meV_per_atom": 26, "magnetic_order": "none"}, "notes_on_the_results": {"notes": ["Relaxing forms new Mg–Se bonds of 2.72 Å in place of severed ones.", "It moves Mg atoms by up to 2.2 Å, so the values are of a face that has rearranged, and may no longer end as it was cut."]}, "run_times": {"this_property": ["The learned potential PET-OMat, first guess at the structure, which DFT may not use (4 atoms): 9 s on 4 vCPUs (AMD EPYC).", "The learned potential PET-OMat, screening and relaxations of candidate slabs, 4 runs (at most 128 atoms): from 34 s (1 face) to 3.5 min (12 faces) on 16 vCPUs (AMD EPYC), summing to 5.8 min.", "r²SCAN relaxation in a fixed cell, 4 runs (cell with vacuum): from 23 s (24 atoms, 8 k-points, 5 steps) to 31 s (32 atoms, 8 k-points, 6 steps) on 16 vCPUs (AMD EPYC), summing to 1.8 min.", "r²SCAN single point, 9 runs: from 6 s (4 atoms, 108 k-points) to 1.9 min (4 atoms, 2,450 k-points) on 4 vCPUs (AMD EPYC), summing to 4.6 min.", "r²SCAN single point, 8 runs (cell with vacuum): from 20 s (40 atoms, 9 k-points) to 4.5 min (32 atoms, 98 k-points) on 16 vCPUs, summing to 11 min.", "r²SCAN single point with band energies, 2 runs (cell with vacuum): 53 s (40 atoms, 9 k-points, bands at 20 k-points) and 59 s (32 atoms, 15 k-points, bands at 26 k-points) on 16 vCPUs (AMD EPYC).", "r²SCAN single point with band energies (4 atoms, 108 k-points, bands at 1 k-point): 5 s on 4 vCPUs (AMD EPYC).", "HSE06 single point (4 atoms, 108 k-points): 10 s on 16 vCPUs (AMD EPYC).", "HSE06 single point, 2 runs (cell with vacuum): 3.8 min (24 atoms, 6 k-points) and 5.5 min (28 atoms, 4 k-points) on 16 vCPUs (AMD EPYC).", "Together these used 8.4 vCPU-hours.", "These runs were for 5 cuts of its faces together."]}}